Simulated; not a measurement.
{"material": "amorphous As₂₈Ge₁₇Se₅₅", "family": "infrared chalcogenide glasses", "design": {"base": "Se", "second": "Ge", "second_percent": 17, "third": "As", "third_percent": 28, "fourth": null, "fourth_percent": 0}, "nominal_atomic_percent": {"As": 28.0, "Ge": 17.0, "Se": 55.0}, "method": "A learned potential (a NEP) cooled 6 melts of about 100 atoms (starting temperature 1200 K) at 0.7 K/ps, under 0.3 GPa, and another, PET-MAD, annealed them. r²SCAN+rVV10 then relaxed each glass's atoms and volume at 0 K. The melts were cooled under a load, which was chosen to bring six trial glasses near their measured densities. So fast a quench leaves more disorder than a real glass has, and the composition may really crystallise or unmix. VASP then calculated the cells in r²SCAN+rVV10 at one k-point, without spin. A learned potential proposes how the ions follow a strain or a field, and directions in which it slides are pinned. That can leave one cell's modulus a fifth too high. The moduli are Voigt's averages, an upper bound. Neighbours are counted within 0.4 Å of the sum of their covalent radii but not across four-membered rings, and their means are over the atoms. The mean bond length averages each kind of bond's median. The formation energy is from the elements' crystals and molecules, with no correction. The electrons' responses are plain r²SCAN's. The spectrum is of independent electrons on a finer mesh, with the empty bands raised by HSE06's shift. Tauc's line is fitted where α is 100,000 to 400,000 per cm. The index is at 1550 nm, from that spectrum alone. The index leaves out the defects' absorption, below the Tauc gap or under 0.25 eV in r²SCAN. A nearly gapless cell's index can be a fifth from the others'.", "check_against_measurements": {"summary": "Against measurements on chalcogenide films and glasses, this method's mean error, and its root-mean-square error in a change, were: density 3% low and 4% (32 cases, and 1 with no value); Young's modulus 14% low and 20% (32 cases); index 7% high and 11% (18 cases); dielectric constant κ 4% high and 24% (8 cases, and 2 with no value); Tauc gap 22% low and 29% (27 cases). Over amorphous materials of all sorts, they were 1% high and 2% for 50 bond lengths, and 1% high and 13% for 53 coordination numbers. Between like materials the Tauc gap did no better than predicting no change. There were too few cases to judge dielectric constant κ. No formation energy or thermal conductivity was compared.", "properties": {"density": {"bar": "met", "least_change_taken_as_resolved": "10%"}, "Young's modulus": {"bar": "missed, with an error in a change of 20%, against a bar of 13% and 44% for predicting no change", "least_change_taken_as_resolved": "22%"}, "refractive index": {"bar": "missed, with an error in a change of 11%, against a bar of 3.5% and 22% for predicting no change", "least_change_taken_as_resolved": "13%"}, "mean bond length": {"bar": "missed, with an error in a change of 2.7% among films, against a bar of 2% and 22% for predicting no change", "least_change_taken_as_resolved": "4%"}, "mean coordination number": {"bar": "missed, with an error in a change of 13% (15% among films), against a bar of 10% and 69% for predicting no change", "least_change_taken_as_resolved": "17%"}}, "failed": {"Tauc gap, between like materials": "an error in a change of 29%, against a bar of 9% and 24% for predicting no change"}}, "remarks": ["Tauc's line is fitted to the cells' mean r²SCAN spectrum of independent electrons, raised by that much, where α is 100,000 to 400,000 cm⁻¹."], "density_g_per_cm3": {"mean": 4.346, "standard_error": 0.039, "cells": 6}, "youngs_modulus_gpa": {"mean": 17.041, "standard_error": 0.803, "cells": 6}, "refractive_index": {"mean": 2.799, "standard_error": 0.039, "cells": 4}, "static_dielectric_constant": {"mean": 10.28, "standard_error": 0.338, "cells": 4}, "tauc_gap_ev": {"mean": 1.489, "standard_error": 0.072, "cells": 4}, "mean_coordination": {"mean": 2.62, "standard_error": 0.005, "cells": 6}, "mean_bond_length_angstrom": {"mean": 2.417, "standard_error": 0.001, "cells": 6}, "formation_energy_ev_per_atom": {"mean": -0.103, "standard_error": 0.003, "cells": 6}, "neighbours": {"As": {"As": {"number": 0.964, "median_distance_angstrom": 2.518}, "Ge": {"number": 0.208, "median_distance_angstrom": 2.475}, "Se": {"number": 1.839, "median_distance_angstrom": 2.422}}, "Ge": {"As": {"number": 0.343, "median_distance_angstrom": 2.475}, "Se": {"number": 3.529, "median_distance_angstrom": 2.383}}, "Se": {"As": {"number": 0.936, "median_distance_angstrom": 2.422}, "Ge": {"number": 1.091, "median_distance_angstrom": 2.383}}}, "spectrum": {"note": "Near and below the gap it includes the defect states that so fast a quench leaves.", "photon_energy_ev": [0.5, 1.0, 1.5, 2.0, 2.5, 3.0, 3.5, 4.0, 4.5], "epsilon_2": [0.0, 0.01, 0.493, 1.822, 4.167, 6.434, 7.749, 8.476, 8.978]}, "notes_on_the_results": {"remarks": ["HSE06's highest filled and lowest empty levels at Γ, which may be a defect's, lie 1.57, 1.41, 1.39, 0.61 eV apart in the cells. It puts the six levels on each side of the gap 0.49 eV further apart, on average, than r²SCAN does.", "The cells' own indices are 2.763, 2.860, 2.867, 2.704, and those cells' mean density is 4.375 g/cm³."]}, "run_times": ["melt and quench on a learned NEP in LAMMPS, and an anneal on PET-MAD-S 1.6, 6 runs (100 atoms): 1,103 to 1,151 s each on 4 vCPUs (AMD EPYC).", "r²SCAN+rVV10 relaxation in VASP, 6 runs (100 atoms): 628 to 1,268 s each on 16 vCPUs (AMD EPYC, Intel Xeon).", "r²SCAN response to a field in VASP, 4 runs (100 atoms): 1,209 to 2,329 s each on 16 vCPUs (AMD EPYC, Intel Xeon).", "r²SCAN+rVV10 force constants in VASP, 4 runs (100 atoms): 415 to 793 s each on 16 vCPUs (AMD EPYC, Intel Xeon).", "r²SCAN+rVV10 elastic constants in VASP, 6 runs (100 atoms): 778 to 972 s each on 16 vCPUs (AMD EPYC, Intel Xeon).", "HSE06 levels in VASP, 4 runs (100 atoms): 146 to 194 s each on 16 vCPUs (AMD EPYC, Intel Xeon).", "r²SCAN optical spectrum in VASP, 4 runs (100 atoms): 339 to 543 s each on 16 vCPUs (AMD EPYC, Intel Xeon)."]}